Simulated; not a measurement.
{"material": "amorphous SiO₂/largely crystalline HfO₂ with an oxide layer of 50% Gd and 50% La, at 10.9×10¹⁴ cations/cm²", "family": "thinner and thicker dipole layers between amorphous silica and largely crystalline hafnia", "design": {"dopant": "Gd", "codopant": "La", "share": 50, "cations": 12}, "added_cations_1e14_per_cm2": {"Gd": 5.44, "La": 5.44}, "method": "Learned potentials made this structure. NEP89 quenched the two films, and PET-MAD relaxed them, and then, with every mass set to 25 u, melted the middle of the stack at 5000 K, held it at 3200 K for 4.5 ps, cooled it to 1400 K in 9 ps and then to 100 K, and relaxed it. r²SCAN in VASP at 420 eV (PAW, Γ point, dipole correction) then relaxed it for up to 12 steps, towards 0.12 eV/Å. Atoms tagged 0 stayed where the potentials put them, and those tagged 2 moved as one body. A threshold shift is the vacuum step of a blank, which is the same stack with a layer of HfO₂, less this stack's. The learned potential is poor for open 4f shells, so it melted Y in place of Gd, and only the DFT relaxation tells the two apart. There Gd is trivalent, with its 4f electrons held in the core, so their levels are left out of the gap. Our DFT code has no PAW file of Eu, Gd or Yb with 4f in the core, so VASP calculated these cells. The undoped ones are our DFT code's. The blank's layer has as many cations as this one. What HSE06 adds to the blank is taken from a blank with eight. No cell was tested for whether bonds still join the silica to the hafnia.", "check_against_measurements": "At this dose the method failed its check. With La, Al and Y, mean shifts from the blank were 0.37 V off, where predicting no shift gives 0.29, though the three came out in the measured order. From the stack with no layer, which wasn't the check's zero, they were 0.20 V off. The measured values were interpolated or scaled from other doses, and the other elements and quantities are unchecked at this one. Measured with Gd alone, in other stacks: about −0.35 V from a cap of unknown dose, though +0.11 V without the gate's silicon overlayer (Caraveo-Frescas et al., Applied Physics Letters, 2012). Measured with La alone, in other stacks: −55 mV for each 10¹⁴/cm² (Suarez-Segovia et al., IEEE Electron Device Letters), and −0.35 V from a cap of unknown dose (Sato et al., VLSI Symposium 2008).", "limits": "There is no silicon channel, gate metal or fixed charge, and the layer was put at the interface by hand. The potentials have no explicit long-range electrostatics. PET-MAD's energies favour large dipoles more than r²SCAN's do, so it probably exaggerates differences between layers. The slab's free faces can set its gap. The melt's height is fixed by an assumed volume for each oxide, which the added thickness mostly repeats.", "note": "This is one small glass. Its step scatters from glass to glass by 0.6 to 1.2 V, depending on the layer, so only the mean of many is a prediction. A state's shares are of its weight inside VASP's PAW spheres, and another division would give other shares.", "zero_of_the_shifts": "The blank only adds HfO₂ to HfO₂, which should shift nothing, yet its vacuum step lies 0.41 ± 0.05 V from that of the stack with no layer, for an unknown cause. So the zero of these shifts is unsure by about that much, and those from the blank were mostly more negative than the measured ones.", "threshold_shift_of_all_cells_V": {"mean": -0.717, "standard_error": 0.077, "cells": 127, "mean_from_the_stack_with_no_layer": -0.307}, "r2SCAN": {"vacuum_step_hafnia_less_silica_eV": 0.274, "slab_gap_eV": 3.643, "highest_filled_state_shares": {"O": 0.9, "Si": 0.0, "Hf": 0.05, "La": 0.02, "Gd": 0.02}, "lowest_empty_state_shares": {"O": 0.15, "Si": 0.07, "Hf": 0.0, "La": 0.74, "Gd": 0.04}, "threshold_shift_V": -1.42, "largest_force_left_eV_per_angstrom": 0.428, "dopants": {"Gd": {"effective_coordination_number": 5.83, "oxygen_bond_angstrom": 2.312, "share_of_its_oxygens_on_Si": 0.38, "share_of_its_oxygens_on_Hf": 0.38}, "La": {"effective_coordination_number": 5.15, "oxygen_bond_angstrom": 2.414, "share_of_its_oxygens_on_Si": 0.64, "share_of_its_oxygens_on_Hf": 0.18}}, "Si_O_Si_bridges": 39, "oxygens_on_one_Si": 18, "O_O_bonds": 0}, "structure_from_the_learned_potentials": {"cell_angstrom": [10.5, 10.5, 31.0], "elements": "O Si Si O O Si Si O O Si O O Si O O O O O Si O O O O O O O O O Si O O Si O O O Si Si O O O Si O O O Si O O Si O O Si Si Si O Si O O O O Si O O Si Si Si O Si Si O O O O O O Hf O Hf Hf O O O O Hf Hf O Hf O O O O O O Hf Hf O O Hf Hf O O Hf O O Hf Hf O O O O Hf Hf O O Hf O O Hf O O O O O Hf O O Hf O Hf O Hf O O O O Hf O O O Hf O O O O Hf La La O O O O La O La O O Gd Gd O O O O Gd Gd O La O Gd O O O Gd O O La", "tags": "011101000001011010001111010101010000000011110111101000111001010111011001112211222121221112221211221122122221111211211122121212111222221211221121111111111111111111111111111111", "positions_angstrom": [[0.079, 10.281, 7.817], [3.722, 4.112, 13.339], [7.974, 4.84, 10.826], [1.052, 3.714, 10.063], [1.404, 2.57, 7.613], [7.746, 2.37, 8.994], [5.028, 10.358, 7.181], [2.867, 2.865, 5.503], [10.083, 4.404, 7.836], [9.795, 4.608, 6.225], [2.537, 8.238, 8.585], [9.378, 1.411, 9.804], [1.362, 2.436, 5.991], [9.427, 8.252, 12.189], [1.383, 1.636, 11.71], [9.0, 10.304, 5.658], [9.188, 5.887, 10.945], [5.268, 10.115, 8.76], [1.043, 3.939, 8.413], [8.203, 4.44, 5.874], [8.005, 9.709, 9.591], [4.731, 4.224, 12.036], [10.22, 3.389, 12.521], [0.02, 9.422, 9.834], [4.459, 1.349, 6.877], [6.902, 5.556, 15.459], [0.972, 0.906, 5.601], [6.551, 5.472, 10.432], [0.024, 10.211, 6.179], [6.851, 8.51, 15.715], [4.045, 9.175, 6.648], [1.116, 3.241, 11.629], [6.815, 3.069, 7.657], [0.403, 8.743, 5.658], [2.076, 5.134, 8.018], [9.358, 0.05, 8.869], [3.682, 5.298, 8.24], [0.218, 3.483, 5.464], [10.279, 6.094, 5.775], [7.656, 1.917, 5.538], [5.065, 5.506, 11.088], [7.493, 3.706, 17.112], [7.733, 4.097, 12.264], [1.837, 0.787, 14.282], [0.621, 7.326, 6.398], [4.021, 5.465, 9.817], [2.17, 4.012, 12.616], [2.228, 0.632, 12.736], [3.776, 0.575, 12.326], [2.228, 7.192, 6.187], [8.084, 4.507, 15.825], [4.264, 2.882, 6.349], [7.805, 0.562, 6.403], [8.265, 0.832, 7.948], [1.481, 8.926, 17.843], [6.672, 1.523, 9.863], [8.279, 3.702, 9.72], [6.435, 10.212, 6.399], [4.238, 3.925, 7.606], [8.68, 3.058, 13.058], [4.31, 6.599, 7.486], [0.953, 7.224, 10.567], [3.308, 7.849, 7.196], [6.497, 10.377, 9.895], [0.925, 8.153, 9.234], [5.996, 9.878, 11.32], [7.058, 3.302, 6.086], [10.227, 6.931, 11.706], [4.964, 6.82, 11.995], [5.545, 3.432, 5.469], [0.199, 7.421, 7.983], [0.446, 6.33, 12.991], [9.782, 7.258, 21.833], [3.928, 8.578, 13.898], [4.264, 3.759, 24.01], [0.382, 3.762, 25.484], [5.785, 8.97, 21.404], [3.25, 7.141, 20.057], [5.68, 5.514, 23.527], [3.15, 5.509, 23.722], [2.824, 0.258, 25.532], [9.727, 1.989, 19.923], [6.928, 2.008, 25.11], [0.664, 5.513, 21.339], [8.401, 5.509, 23.722], [6.929, 9.008, 25.11], [6.984, 8.888, 19.78], [2.153, 2.059, 19.69], [2.125, 5.337, 19.676], [8.073, 7.257, 25.534], [5.633, 3.762, 25.482], [5.677, 2.012, 23.525], [3.318, 3.7, 20.135], [1.679, 9.006, 25.112], [4.818, 6.922, 16.921], [9.826, 3.77, 21.89], [1.678, 5.508, 25.113], [4.265, 7.259, 24.011], [9.794, 0.266, 21.858], [7.113, 3.744, 21.812], [1.678, 2.008, 25.11], [0.383, 0.262, 25.483], [4.392, 0.331, 18.141], [9.516, 3.759, 24.01], [9.515, 7.26, 24.01], [0.382, 7.263, 25.486], [0.428, 2.013, 23.527], [4.657, 5.632, 19.804], [7.432, 0.231, 18.073], [8.397, 7.244, 20.105], [5.921, 5.486, 21.462], [3.151, 9.008, 23.722], [4.664, 2.064, 19.978], [8.555, 3.737, 20.336], [8.074, 0.258, 25.533], [1.807, 3.732, 21.573], [8.331, 0.264, 19.873], [4.524, 3.831, 21.829], [2.823, 7.256, 25.535], [3.15, 2.011, 23.721], [7.225, 5.291, 19.845], [8.4, 9.01, 23.722], [3.363, 0.351, 19.957], [2.824, 3.758, 25.536], [1.735, 7.378, 21.306], [9.514, 0.26, 24.009], [4.538, 0.23, 21.787], [5.986, 2.011, 21.467], [7.055, 0.26, 21.457], [4.264, 0.26, 24.009], [5.632, 0.263, 25.483], [0.43, 5.513, 23.528], [8.401, 2.01, 23.72], [5.632, 7.262, 25.486], [0.504, 9.139, 21.333], [0.429, 9.012, 23.526], [1.84, 0.227, 21.533], [7.043, 7.21, 21.62], [6.929, 5.508, 25.112], [5.679, 9.012, 23.527], [4.501, 7.215, 21.868], [7.231, 2.238, 19.772], [8.074, 3.758, 25.535], [0.711, 1.941, 21.345], [1.764, 8.576, 14.667], [5.695, 1.12, 13.61], [8.216, 1.535, 12.942], [0.034, 8.569, 17.177], [4.335, 8.882, 19.892], [8.672, 3.514, 14.624], [3.004, 1.643, 16.165], [2.344, 7.57, 18.244], [2.767, 5.456, 17.02], [1.46, 6.546, 15.547], [1.775, 3.632, 15.961], [5.347, 7.052, 14.751], [0.573, 4.842, 14.59], [2.235, 9.771, 16.662], [9.731, 5.481, 19.92], [9.404, 5.442, 16.033], [3.811, 5.354, 14.352], [5.988, 1.952, 17.84], [8.751, 7.579, 16.372], [9.524, 9.016, 19.913], [3.893, 8.774, 11.575], [7.702, 7.12, 18.106], [6.105, 5.42, 17.883], [4.408, 3.749, 17.875], [1.595, 9.663, 12.331], [5.404, 1.209, 15.762], [5.92, 9.081, 17.714], [1.588, 9.694, 19.309], [4.04, 2.715, 14.051], [9.712, 10.389, 11.847]]}, "structure_after_r2SCAN": {"cell_angstrom": [10.5, 10.5, 31.0], "elements": "O Si Si O O Si Si O O Si O O Si O O O O O Si O O O O O O O O O Si O O Si O O O Si Si O O O Si O O O Si O O Si O O Si Si Si O Si O O O O Si O O Si Si Si O Si Si O O O O O O Hf O Hf Hf O O O O Hf Hf O Hf O O O O O O Hf Hf O O Hf Hf O O Hf O O Hf Hf O O O O Hf Hf O O Hf O O Hf O O O O O Hf O O Hf O Hf O Hf O O O O Hf O O O Hf O O O O Hf La La O O O O La O La O O Gd Gd O O O O Gd Gd O La O Gd O O O Gd O O La", "tags": "011101000001011010001111010101010000000011110111101000111001010111011001112211222121221112221211221122122221111211211122121212111222221211221121111111111111111111111111111111", "positions_angstrom": [[0.079, 10.281, 7.817], [3.782, 3.818, 13.231], [7.961, 4.843, 10.655], [1.048, 3.718, 10.028], [1.404, 2.57, 7.613], [7.752, 2.336, 8.985], [5.028, 10.358, 7.181], [2.867, 2.865, 5.503], [10.083, 4.404, 7.836], [9.795, 4.608, 6.225], [2.537, 8.238, 8.585], [9.367, 1.38, 9.823], [1.362, 2.436, 5.991], [9.699, 8.162, 12.335], [1.486, 1.468, 11.308], [9.0, 10.304, 5.658], [8.983, 6.08, 10.708], [5.268, 10.115, 8.76], [1.043, 3.939, 8.413], [8.203, 4.44, 5.874], [8.011, 9.657, 9.489], [4.715, 4.043, 11.883], [10.22, 2.976, 12.351], [-0.028, 9.386, 9.82], [4.459, 1.349, 6.877], [7.036, 5.53, 15.069], [0.972, 0.906, 5.601], [6.471, 5.264, 10.214], [0.024, 10.211, 6.179], [6.875, 8.511, 15.065], [4.045, 9.175, 6.648], [1.142, 3.05, 11.504], [6.815, 3.069, 7.657], [0.403, 8.743, 5.658], [2.076, 5.134, 8.018], [9.358, 0.05, 8.869], [3.682, 5.298, 8.24], [0.218, 3.483, 5.464], [10.279, 6.094, 5.775], [7.656, 1.917, 5.538], [5.062, 5.351, 11.011], [7.368, 3.619, 16.763], [7.838, 4.09, 12.098], [1.761, 0.632, 13.818], [0.621, 7.326, 6.398], [3.943, 5.508, 9.817], [2.202, 3.692, 12.567], [2.347, 0.472, 12.326], [3.89, 0.46, 11.943], [2.228, 7.192, 6.187], [8.096, 4.396, 15.548], [4.264, 2.882, 6.349], [7.805, 0.562, 6.403], [8.265, 0.832, 7.948], [1.42, 8.827, 17.403], [6.678, 1.483, 9.856], [8.369, 3.674, 9.617], [6.435, 10.212, 6.399], [4.238, 3.925, 7.606], [8.637, 2.904, 12.839], [4.31, 6.599, 7.486], [0.937, 7.141, 10.492], [3.308, 7.849, 7.196], [6.537, 10.336, 9.858], [0.914, 8.146, 9.233], [6.1, 9.685, 11.242], [7.058, 3.302, 6.086], [10.196, 6.801, 11.575], [5.093, 6.679, 11.913], [5.545, 3.432, 5.469], [0.199, 7.421, 7.983], [0.286, 5.794, 12.609], [9.701, 7.201, 21.318], [3.984, 8.574, 13.524], [4.204, 3.693, 23.493], [0.322, 3.696, 24.968], [5.728, 8.913, 20.906], [3.209, 7.094, 19.616], [5.619, 5.448, 23.01], [3.09, 5.442, 23.205], [2.764, 0.191, 25.016], [9.678, 1.935, 19.42], [6.867, 1.942, 24.594], [0.618, 5.445, 20.832], [8.341, 5.443, 23.206], [6.868, 8.941, 24.594], [6.917, 8.827, 19.276], [2.096, 1.976, 19.235], [2.117, 5.289, 19.233], [8.013, 7.191, 25.017], [5.573, 3.696, 24.965], [5.617, 1.946, 23.008], [3.266, 3.609, 19.639], [1.619, 8.94, 24.595], [4.815, 6.947, 16.441], [9.767, 3.701, 21.384], [1.618, 5.442, 24.596], [4.205, 7.193, 23.495], [9.711, 0.201, 21.337], [7.06, 3.701, 21.311], [1.618, 1.942, 24.594], [0.322, 0.195, 24.967], [4.168, 0.318, 17.737], [9.456, 3.693, 23.494], [9.454, 7.194, 23.494], [0.322, 7.197, 24.97], [0.368, 1.946, 23.01], [4.64, 5.646, 19.308], [7.408, 0.203, 17.627], [8.327, 7.208, 19.629], [5.873, 5.436, 20.976], [3.091, 8.942, 23.206], [4.611, 1.969, 19.549], [8.511, 3.684, 19.844], [8.014, 0.191, 25.016], [1.733, 3.664, 21.062], [8.284, 0.193, 19.427], [4.47, 3.79, 21.314], [2.763, 7.189, 25.018], [3.09, 1.944, 23.204], [7.213, 5.277, 19.397], [8.34, 8.943, 23.205], [3.275, 0.275, 19.571], [2.764, 3.692, 25.019], [1.654, 7.322, 20.811], [9.454, 0.193, 23.492], [4.475, 0.161, 21.33], [5.955, 1.955, 21.001], [6.977, 0.179, 20.973], [4.203, 0.193, 23.493], [5.572, 0.197, 24.966], [0.369, 5.447, 23.011], [8.34, 1.944, 23.204], [5.572, 7.196, 24.969], [0.431, 9.067, 20.841], [0.369, 8.946, 23.01], [1.749, 0.16, 21.072], [6.97, 7.171, 21.13], [6.869, 5.442, 24.595], [5.619, 8.946, 23.011], [4.431, 7.147, 21.378], [7.198, 2.162, 19.344], [8.014, 3.692, 25.018], [0.639, 1.888, 20.848], [1.758, 8.441, 14.278], [5.731, 0.554, 13.478], [8.089, 1.402, 12.731], [0.009, 8.466, 16.668], [4.246, 8.847, 19.445], [8.699, 3.35, 14.406], [2.943, 1.455, 15.883], [2.31, 7.498, 17.783], [2.785, 5.39, 16.617], [1.429, 6.394, 15.072], [1.798, 3.448, 15.727], [5.394, 6.937, 14.274], [0.494, 4.545, 14.372], [2.173, 9.666, 16.207], [9.704, 5.411, 19.42], [9.436, 5.25, 15.865], [3.884, 5.102, 14.192], [5.889, 1.915, 17.507], [8.742, 7.455, 15.816], [9.461, 8.952, 19.416], [3.968, 8.61, 11.212], [7.688, 7.112, 17.596], [6.082, 5.446, 17.488], [4.293, 3.683, 17.534], [1.77, 9.486, 11.894], [5.449, 0.632, 15.607], [5.844, 9.163, 17.066], [1.491, 9.611, 18.851], [4.186, 2.432, 13.932], [9.829, 10.367, 11.873]]}, "run_times": ["melt and quench of 2 cells with the learned potential PET-MAD, 64 runs (174 atoms): 2,532 to 4,941 s each on 4 vCPUs (AMD EPYC, Intel Xeon).", "r²SCAN relaxation in VASP, 127 runs (174 atoms): 2,236 to 8,205 s each on 16 vCPUs (AMD EPYC, Intel Xeon).", "HSE06 single point in VASP, 4 runs (174 atoms): 1,864 to 2,504 s each on 16 vCPUs (AMD EPYC, Intel Xeon)."]}